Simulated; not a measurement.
{"formula": "LaZn2Si2", "space_group": "P4/mmm", "property": "optical response and colour of a metal", "method": {"name": "r²SCAN", "program": "dft", "known_error": "In our tests on 21 metals, its reflectance near 633 nm missed the measured one by 4 percentage points in the median, but by 19 to 28 in copper, TiN and AuAl₂, and in an earlier test by 38 in VN."}, "notes": ["The spectrum is that of independent particles, without local fields or spin–orbit coupling. The free electrons' damping isn't calculated, but taken as 0.1 eV. The transitions between bands are smeared by 0.1 eV, and their lifetimes, which would smooth peaks and dips, are left out.", "A reflectance is a flat surface's at normal incidence, and the colour is that of its mirror reflection in daylight. They and ε are means over polarisations. The film is free-standing and has that mean ε, and the sunlight is AM1.5G. The sphere is far smaller than the wavelength, and a value for a range is a mean over photon energy.", "r²SCAN misplaces the f levels of La, so the transitions from or to them are unreliable.", "The lowest plasmon is taken as the first energy at which ε₁ rises through zero with an ε₂ under 2, or under 5 if that zero is sharp. The strongest peak of energy loss can lie far higher. Over 8 eV ε₁ often grazes zero, so the plasmon can be many eV wide, and another zero could have counted. Its energy hasn't been tested against measurement."], "caution": "The crystal's structure or ground state is in some doubt; see the notes after the results.", "structure": {"cell": {"a": 4.141, "c": 5.462}, "sites": [["La", "1a", 0, 0, 0], ["Zn", "2e", 0, 0.5, 0.5], ["Si", "2h", 0.5, 0.5, 0.2135]], "relaxed_in": "r²SCAN", "starting_structure": "a guess, made by putting other elements into another crystal's structure, and relaxing or resizing it with learned potentials"}, "values": {"unscreened_plasma_energy_of_free_electrons_eV": 5.14, "least_unscreened_plasma_energy_over_polarisations_eV": 4.97, "polarisation_of_plasmon_and_onset": "none, as they are those of the mean ε", "lowest_plasmon_eV": 14.39, "interband_onset_eV": null, "reflectance_percent": {"450 nm": 58, "550 nm": 58, "633 nm": 56, "650 nm": 56}, "permittivity_at_633_nm": {"ε1": -0.84, "ε2": 25}, "interband_ε2": {"0.5 eV": 22, "0.75 eV": 29, "1 eV": 29, "1.25 eV": 32, "1.5 eV": 36, "2 eV": 25, "3 eV": 19, "5 eV": 9.4}, "plasmonic_quality_−ε1/ε2_at_633_nm": 0.03, "colour_CIELAB": {"L*": 80, "a*": 0, "b*": 0, "C*": 0}, "sunlight_absorbed_by_an_opaque_piece_percent": 40, "daylight_through_a_10_nm_film_percent": 19, "width_of_hyperbolic_range_eV": 0.0, "absorption_of_a_small_sphere_in_water_um2_per_um3": {"400 to 700 nm": 12, "700 to 1350 nm": 4.7}, "mean_interband_ε2_from_800_to_2500_nm": 30}, "ground_state": {"method": "r²SCAN", "program": "dft", "energy_above_hull_meV_per_atom": 81, "magnetic_order": "none"}, "notes_on_the_results": {"notes": ["The free electrons' plasma energy is 5.14 eV (5.2 across c and 5.0 along c). The mean ε₁ first rises through zero at 0.92 eV, but with an ε₂ of 31 that is too damped to count as a plasmon. The lowest zero that is sharp, or has little loss, is the plasmon at 14.39 eV.", "Up to 8 eV, the mean ε₂ of the transitions between bands has a local peak of 36 at 1.5 eV. It is already over 1 at 0.3 eV, the lowest energy that is looked at, so no onset is given. A clear window, in which it stays under 1 just above the plasmon, is looked for only where the plasmon lies under 5 eV.", "At 633 nm, by axis, ε is 4.3 + 19i across c and −11 + 38i along c. Depending on the polarisation, it reflects 49% across c and 69% along c, a contrast of 19 points by the unrounded values.", "The absorption of a small sphere of it in water has no strong, clear peak between 0.5 and 5 eV, but rises to 51 μm² per μm³ by 5 eV. The sphere's plasmon needs ε₁ near −3.5 and a small ε₂.", "From 1.54 eV to 2.75 eV, ε₁ is negative for one polarisation and positive for another, and that is the widest of several such stretches. But to count as hyperbolic it has to be larger in size than ε₂ in both, and no such range is 0.05 eV wide. Within that stretch it comes nearest at 2.04 eV, where ε is 5.7 + 20i across c and −13 + 35i along c.", "The remaining notes are on the crystal's structure and ground state.", "Another structure of this formula, one from Alexandria in space group I4/mmm, lies 48 meV per atom below the crystal."]}, "run_times": {"this_property": ["r²SCAN single point with independent-particle optics (5 atoms, 640 k-points, 320-point k-mesh for the optics, 62 bands, k·p interpolation between the k-points): 30 s on 4 vCPUs (Intel Xeon)."]}}